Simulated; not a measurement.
{"material": "TaNi₂Ga on BAs(001)", "family": "metallic compounds on III–V and II–VI semiconductors", "design": {"semiconductor": "BAs", "face": "(001)", "contact": "TaNi2Ga"}, "name": "TaNi₂Ga on BAs(001)", "semiconductor": "BAs", "semiconductor_face": "(001)", "contact": "TaNi2Ga", "contact_structure": "relaxed from COD 1522471", "contact_space_group": "Fm-3m", "spin": "none, so any magnetic order is left out", "terminating_element": null, "segregated_element": null, "method": "Periodic cells of alternating semiconductor and contact, each with two interfaces and its own orientation of the contact, which takes the strain. The learned potential PET-MAD chose each cell's endings and arrangement. Our DFT code then relaxed all but the semiconductor's middle in r²SCAN (PAW, 480 eV). A barrier joins r²SCAN's Fermi level to the bulk's HSE06 band edges through the electrostatic potential in that middle, with spin–orbit coupling in the valence edge. It and the interface energy are means of the cell's two interfaces. The interface energy is against the bulk semiconductor and the strained contact, whose strain energy is the learned potential's, at the chemical potentials given, which are in the middle of any range that is left free, and against the pure element for any added atoms. That with no reservoir has each cell at the potentials that favour it least, of those that the two crystals allow. A relaxation has settled once its forces are under 0.12 eV/Å and the next step promises under 0.03 eV, or once they are under 0.35 eV/Å and two steps have gained under 0.03 eV.", "check_against_measurements": {"summary": "This method failed its comparison with measurements on such contacts. Against 47 published barriers of cleanly laid contacts on III–V crystals, nearly all pure metals and two on an antimony-covered face, it was 0.30 eV off (root mean square), and 0.19 eV too low on average. The difference between two contacts on one crystal was 0.22 eV off, which is worse than the 0.17 eV of predicting none, though the difference between two semiconductors under one metal did beat that. These compounds, the ordered alloys and interface energies are unchecked. So these values are this method's, and aren't known to be a real contact's.", "properties": {}}, "notes": ["arsenic's chemical potential is against its layers as r²SCAN relaxed them, which lie much further apart than in grey arsenic", "every interface is clean and at 0 K; the search lets the outer 3 to 4 Å of each crystal mix, which for a reactive metal can take up most or all of the contact, as that may be only 11 Å thick", "the search is short and can miss the lowest arrangement, and the barriers have no image lowering or band bending", "the k-mesh is shifted to leave out the zone's centre, so states at a band's very edge aren't sampled; a negative barrier means that the Fermi level lies in the band, and its size is rough", "VASP supplied the band edges' small steps from the k-mesh to the true extrema, and the spin–orbit shift"], "caution": "Some of these results are doubtful; see the notes after them.", "electron_barrier_eV": 1.41, "hole_barrier_eV": 0.35, "hse06_band_gap_eV": 1.76, "interface_energy_J_per_m2": 0.89, "interface_energy_with_no_reservoir_J_per_m2": 1.18, "values_are": "means over the cells", "cells_without_a_result": 0, "barrier_standard_error_eV": 0.1, "barrier_standard_error_is": "from the difference between a cell's two interfaces", "chemical_potentials_against_the_elements_eV": {"B": -0.1, "As": -0.1, "Ta": -0.49, "Ni": -0.25, "Ga": -0.49}, "cells": [{"contact_face": "(111)", "contact_strains_percent": [-3.0, -6.7], "area_angstrom2": 68.7, "formula": "As60B54Ga21Ni40Ta15", "electron_barrier_eV": 1.48, "hole_barrier_eV": 0.28, "interface_energy_J_per_m2": 0.85, "rough_electron_barriers_at_the_semiconductors_upper_and_lower_faces_from_the_field_in_its_middle_eV": [1.42, 1.55], "k_mesh": [4, 4, 1], "largest_force_eV_per_angstrom": 0.092, "relaxation_settled": true, "thickest_mixed_layer_angstrom": 0.0, "contact_atoms": 76, "contact_atoms_over_3.6_angstrom_from_the_semiconductors": 51, "structure_from_the_learned_potential": {"lattice_angstrom": [[-6.769, 0.0, 0.0], [-3.384, -10.154, 0.0], [-4.233, -4.776, 37.644]], "species": ["Ta", "Ta", "Ta", "Ta", "Ta", "Ni", "Ni", "Ni", "Ni", "Ga", "Ga", "Ga", "Ni", "Ga", "Ga", "Ni", "Ni", "Ni", "Ni", "Ni", "Ga", "As", "As", "As", "As", "As", "As", "B", "B", "B", "B", "B", "B", "As", "As", "As", "As", "As", "As", "B", "B", "B", "B", "B", "B", "As", "As", "As", "As", "As", "As", "B", "B", "B", "B", "B", "B", "As", "As", "As", "As", "As", "As", "B", "B", "B", "B", "B", "B", "As", "As", "As", "As", "As", "As", "B", "B", "B", "B", "B", "B", "As", "As", "As", "As", "As", "As", "B", "B", "B", "B", "B", "B", "As", "As", "As", "As", "As", "As", "B", "B", "B", "B", "B", "B", "As", "As", "As", "As", "As", "As", "B", "B", "B", "B", "B", "B", "As", "As", "As", "As", "As", "As", "B", "B", "B", "B", "B", "B", "As", "As", "As", "As", "As", "As", "Ni", "Ni", "Ni", "Ni", "Ni", "Ni", "Ni", "Ga", "Ga", "Ga", "Ga", "Ga", "Ni", "Ni", "Ni", "Ta", "Ta", "Ta", "Ta", "Ta", "Ni", "Ni", "Ni", "Ni", "Ni", "Ga", "Ga", "Ga", "Ga", "Ga", "Ni", "Ni", "Ni", "Ni", "Ni", "Ta", "Ta", "Ta", "Ta", "Ta", "Ni", "Ni", "Ni", "Ni", "Ni", "Ga", "Ga", "Ga", "Ga", "Ga", "Ni", "Ni", "Ni", "Ni", "Ni"], "cartesian_positions_angstrom": [[-2.316, -3.248, -15.964], [-5.171, -1.466, -15.829], [-5.212, -5.314, -15.846], [-5.274, -9.108, -15.809], [-9.118, -7.426, -15.653], [-7.634, -9.475, -15.081], [-7.688, -5.274, -15.226], [-0.866, -1.274, -15.401], [-4.265, -3.203, -14.138], [-6.568, -3.251, -14.385], [-6.651, -7.251, -14.221], [-3.108, -5.266, -14.132], [-4.216, -7.33, -13.967], [-10.024, -9.668, -14.063], [-2.9, -1.105, -14.052], [-1.919, -3.279, -13.512], [-5.166, -1.255, -13.095], [-5.352, -5.198, -13.085], [-5.514, -9.162, -13.102], [-8.249, -8.627, -12.95], [-7.648, -5.166, -12.673], [-5.066, -6.962, -11.537], [-5.056, -3.23, -11.59], [-8.418, -7.026, -11.348], [-1.693, -2.825, -11.306], [-5.102, 0.032, -11.246], [-1.738, -0.25, -11.226], [-3.395, -6.812, -10.249], [-3.414, -3.288, -10.231], [-6.713, -6.86, -10.199], [-6.729, -3.273, -10.243], [-0.026, -0.004, -10.078], [-3.411, -0.034, -10.044], [-3.377, -5.059, -9.105], [-6.748, -5.062, -9.097], [-3.408, -8.443, -8.951], [-6.743, -8.471, -8.921], [-6.736, -1.69, -8.903], [-3.438, -1.711, -8.888], [-8.452, -5.07, -7.866], [-5.068, -5.06, -7.855], [-8.464, -8.454, -7.763], [-5.072, -8.457, -7.732], [-1.696, -1.706, -7.749], [-5.089, -1.693, -7.688], [-8.46, -6.743, -6.61], [-5.074, -6.739, -6.598], [-1.689, -3.409, -6.595], [-5.078, -3.409, -6.573], [-5.071, -10.156, -6.559], [-8.463, -10.137, -6.546], [-6.77, -6.751, -5.399], [-6.772, -3.403, -5.384], [-3.382, -6.75, -5.398], [-3.381, -3.4, -5.387], [-3.38, 0.007, -5.368], [-6.77, 0.003, -5.363], [-6.771, -5.078, -4.182], [-6.769, -1.699, -4.188], [-3.382, -5.076, -4.183], [-3.383, -1.696, -4.191], [-6.767, -8.447, -4.192], [-3.385, -8.447, -4.191], [-5.077, -8.461, -2.992], [-5.077, -5.077, -2.992], [-8.461, -8.461, -2.992], [-8.461, -5.077, -2.992], [-1.692, -1.692, -2.992], [-5.077, -1.692, -2.992], [-5.077, -6.769, -1.795], [-5.077, -3.384, -1.795], [-8.461, -6.769, -1.795], [-1.692, -3.384, -1.795], [-5.077, -10.154, -1.795], [-8.461, -10.154, -1.795], [-6.769, 0.0, -0.598], [-3.384, -6.769, -0.598], [-3.384, 0.0, -0.598], [-6.769, -6.769, -0.598], [-6.769, -3.384, -0.598], [-3.384, -3.384, -0.598], [-3.384, -8.461, 0.598], [-3.384, -5.077, 0.598], [-6.769, -8.461, 0.598], [-6.769, -5.077, 0.598], [-6.769, -1.692, 0.598], [-3.384, -1.692, 0.598], [-5.077, -1.692, 1.795], [-8.461, -8.461, 1.795], [-1.692, -1.692, 1.795], [-5.077, -8.461, 1.795], [-5.077, -5.077, 1.795], [-8.461, -5.077, 1.795], [-5.077, 0.0, 2.992], [-8.461, -6.769, 2.992], [-1.692, 0.0, 2.992], [-5.077, -6.769, 2.992], [-5.077, -3.384, 2.992], [-1.692, -3.384, 2.992], [-3.384, -3.387, 4.185], [-3.383, -0.002, 4.186], [-6.771, -3.386, 4.189], [-6.772, -0.001, 4.188], [-3.386, -6.769, 4.189], [-6.769, -6.769, 4.185], [-3.378, -1.696, 5.381], [-6.763, -8.461, 5.379], [-6.771, -1.692, 5.386], [-3.386, -8.462, 5.386], [-3.39, -5.075, 5.388], [-6.775, -5.08, 5.387], [-8.454, -8.46, 6.564], [-5.07, -1.697, 6.564], [-1.701, -5.077, 6.584], [-5.087, -5.08, 6.582], [-5.079, -8.465, 6.589], [-1.693, -1.695, 6.593], [-5.037, -0.001, 7.748], [-8.476, -6.779, 7.774], [-5.095, -3.378, 7.772], [-5.093, -6.767, 7.787], [-1.678, -0.002, 7.794], [-1.707, -3.393, 7.794], [-6.716, -0.005, 8.938], [-6.795, -6.751, 8.97], [-3.416, -3.409, 8.967], [-3.405, -6.798, 8.986], [-6.786, -3.37, 8.997], [-3.37, -0.002, 9.002], [-3.268, -8.515, 10.159], [-6.655, -1.648, 10.162], [-6.808, -8.434, 10.193], [-3.402, -5.097, 10.179], [-6.771, -5.074, 10.198], [-3.432, -1.722, 10.188], [-1.322, 0.001, 11.66], [-5.06, -5.82, 11.698], [-1.733, -4.348, 11.664], [-5.072, -1.84, 11.776], [-8.454, -8.246, 11.767], [-6.119, -8.111, 12.455], [-2.729, -2.015, 12.442], [-7.276, -6.036, 12.708], [-3.972, -4.037, 12.682], [-3.899, 0.02, 12.694], [-3.818, -8.142, 12.79], [-7.189, -2.02, 12.813], [-2.758, -6.085, 13.548], [-6.121, -4.054, 13.73], [-6.105, 0.015, 13.74], [-1.765, -0.005, 14.337], [-5.1, -6.295, 14.363], [-1.77, -3.848, 14.291], [-4.758, -2.011, 14.394], [-8.12, -8.083, 14.37], [-3.896, 0.052, 15.58], [-3.762, -8.263, 15.39], [-7.315, -5.929, 15.421], [-3.962, -4.175, 15.45], [-7.175, -1.964, 15.433], [-2.75, -2.0, 16.266], [-6.142, -0.021, 16.36], [-6.082, -8.043, 16.332], [-2.8, -6.151, 16.174], [-6.162, -4.003, 16.296], [-1.685, -4.066, 16.806], [-5.075, -2.043, 17.047], [-1.626, 0.05, 17.008], [-8.361, -8.14, 17.02], [-5.028, -5.957, 17.088], [-7.399, -5.993, 18.054], [-3.786, -3.983, 18.117], [-7.44, -2.065, 18.118], [-3.901, -0.087, 18.097], [-3.871, -8.04, 18.039], [-2.848, -2.001, 19.462], [-6.236, 0.004, 19.123], [-6.225, -8.12, 18.979], [-2.774, -6.004, 19.308], [-6.149, -4.064, 19.071], [-1.641, -3.939, 20.016], [-5.175, -2.018, 19.863], [-1.69, 0.095, 19.814], [-8.492, -8.113, 19.771], [-5.081, -6.106, 19.742], [-7.217, -5.814, 20.739], [-3.923, -4.172, 20.767], [-7.473, -1.81, 20.873], [-3.92, 0.004, 20.629], [-4.065, -8.104, 20.705]]}, "structure_relaxed_in_r2scan": {"lattice_angstrom": [[-6.769, 0.0, 0.0], [-3.384, -10.154, 0.0], [-4.23, -4.78, 37.686]], "species": ["Ta", "Ta", "Ta", "Ta", "Ta", "Ni", "Ni", "Ni", "Ni", "Ga", "Ga", "Ga", "Ni", "Ga", "Ga", "Ni", "Ni", "Ni", "Ni", "Ni", "Ga", "As", "As", "As", "As", "As", "As", "B", "B", "B", "B", "B", "B", "As", "As", "As", "As", "As", "As", "B", "B", "B", "B", "B", "B", "As", "As", "As", "As", "As", "As", "B", "B", "B", "B", "B", "B", "As", "As", "As", "As", "As", "As", "B", "B", "B", "B", "B", "B", "As", "As", "As", "As", "As", "As", "B", "B", "B", "B", "B", "B", "As", "As", "As", "As", "As", "As", "B", "B", "B", "B", "B", "B", "As", "As", "As", "As", "As", "As", "B", "B", "B", "B", "B", "B", "As", "As", "As", "As", "As", "As", "B", "B", "B", "B", "B", "B", "As", "As", "As", "As", "As", "As", "B", "B", "B", "B", "B", "B", "As", "As", "As", "As", "As", "As", "Ni", "Ni", "Ni", "Ni", "Ni", "Ni", "Ni", "Ga", "Ga", "Ga", "Ga", "Ga", "Ni", "Ni", "Ni", "Ta", "Ta", "Ta", "Ta", "Ta", "Ni", "Ni", "Ni", "Ni", "Ni", "Ga", "Ga", "Ga", "Ga", "Ga", "Ni", "Ni", "Ni", "Ni", "Ni", "Ta", "Ta", "Ta", "Ta", "Ta", "Ni", "Ni", "Ni", "Ni", "Ni", "Ga", "Ga", "Ga", "Ga", "Ga", "Ni", "Ni", "Ni", "Ni", "Ni"], "cartesian_positions_angstrom": [[-2.338, -3.228, -16.005], [-5.157, -1.462, -15.782], [-5.22, -5.307, -15.841], [-5.305, -9.092, -15.81], [-9.203, -7.435, -15.657], [-7.652, -9.425, -15.086], [-7.726, -5.234, -15.338], [-0.869, -1.267, -15.446], [-4.256, -3.204, -14.151], [-6.567, -3.238, -14.371], [-6.693, -7.226, -14.239], [-3.098, -5.272, -14.136], [-4.238, -7.333, -13.933], [-10.049, -9.682, -14.068], [-2.903, -1.108, -14.074], [-1.913, -3.302, -13.557], [-5.172, -1.269, -13.09], [-5.319, -5.175, -13.087], [-5.543, -9.174, -13.145], [-8.284, -8.624, -12.944], [-7.632, -5.179, -12.732], [-5.063, -6.936, -11.525], [-5.056, -3.237, -11.555], [-8.42, -6.986, -11.344], [-1.694, -2.864, -11.322], [-5.1, 0.019, -11.24], [-1.733, -0.276, -11.255], [-3.402, -6.802, -10.251], [-3.412, -3.299, -10.236], [-6.711, -6.859, -10.203], [-6.73, -3.286, -10.244], [-0.024, -0.016, -10.099], [-3.404, -0.042, -10.07], [-3.378, -5.058, -9.09], [-6.745, -5.067, -9.088], [-3.408, -8.452, -8.964], [-6.74, -8.48, -8.936], [-6.738, -1.694, -8.909], [-3.433, -1.713, -8.896], [-8.45, -5.071, -7.862], [-5.066, -5.063, -7.849], [-8.463, -8.459, -7.776], [-5.069, -8.463, -7.742], [-1.695, -1.707, -7.753], [-5.086, -1.696, -7.698], [-8.46, -6.75, -6.616], [-5.074, -6.746, -6.604], [-1.689, -3.408, -6.597], [-5.078, -3.41, -6.576], [-5.071, -10.159, -6.563], [-8.464, -10.141, -6.555], [-6.77, -6.755, -5.401], [-6.771, -3.404, -5.384], [-3.382, -6.754, -5.401], [-3.38, -3.401, -5.388], [-3.382, 0.005, -5.372], [-6.769, 0.002, -5.366], [-6.772, -5.081, -4.185], [-6.769, -1.7, -4.189], [-3.382, -5.079, -4.187], [-3.384, -1.698, -4.192], [-6.767, -8.452, -4.193], [-3.386, -8.451, -4.192], [-5.077, -8.461, -2.992], [-5.077, -5.077, -2.992], [-8.461, -8.461, -2.992], [-8.461, -5.077, -2.992], [-1.692, -1.692, -2.992], [-5.077, -1.692, -2.992], [-5.077, -6.769, -1.795], [-5.077, -3.384, -1.795], [-8.461, -6.769, -1.795], [-1.692, -3.384, -1.795], [-5.077, -10.154, -1.795], [-8.461, -10.154, -1.795], [-6.769, 0.0, -0.598], [-3.384, -6.769, -0.598], [-3.384, 0.0, -0.598], [-6.769, -6.769, -0.598], [-6.769, -3.384, -0.598], [-3.384, -3.384, -0.598], [-3.384, -8.461, 0.598], [-3.384, -5.077, 0.598], [-6.769, -8.461, 0.598], [-6.769, -5.077, 0.598], [-6.769, -1.692, 0.598], [-3.384, -1.692, 0.598], [-5.077, -1.692, 1.795], [-8.461, -8.461, 1.795], [-1.692, -1.692, 1.795], [-5.077, -8.461, 1.795], [-5.077, -5.077, 1.795], [-8.461, -5.077, 1.795], [-5.077, 0.0, 2.992], [-8.461, -6.769, 2.992], [-1.692, 0.0, 2.992], [-5.077, -6.769, 2.992], [-5.077, -3.384, 2.992], [-1.692, -3.384, 2.992], [-3.38, -3.386, 4.185], [-3.381, -0.0, 4.187], [-6.77, -3.384, 4.19], [-6.771, 0.0, 4.188], [-3.385, -6.767, 4.19], [-6.765, -6.766, 4.185], [-3.369, -1.698, 5.377], [-6.756, -8.456, 5.375], [-6.765, -1.692, 5.384], [-3.382, -8.46, 5.382], [-3.388, -5.073, 5.387], [-6.774, -5.078, 5.388], [-8.446, -8.458, 6.557], [-5.059, -1.693, 6.558], [-1.698, -5.078, 6.589], [-5.082, -5.073, 6.586], [-5.071, -8.46, 6.586], [-1.683, -1.694, 6.593], [-5.016, 0.002, 7.726], [-8.476, -6.784, 7.773], [-5.089, -3.367, 7.772], [-5.09, -6.764, 7.782], [-1.658, 0.002, 7.79], [-1.696, -3.392, 7.795], [-6.676, 0.001, 8.93], [-6.792, -6.75, 8.974], [-3.406, -3.396, 8.977], [-3.407, -6.804, 8.996], [-6.774, -3.361, 9.01], [-3.354, 0.007, 8.994], [-3.278, -8.528, 10.175], [-6.654, -1.628, 10.172], [-6.794, -8.438, 10.18], [-3.416, -5.098, 10.165], [-6.777, -5.071, 10.189], [-3.415, -1.697, 10.179], [-1.354, -0.009, 11.607], [-5.066, -5.86, 11.648], [-1.766, -4.33, 11.623], [-5.032, -1.897, 11.777], [-8.413, -8.181, 11.764], [-6.089, -8.121, 12.472], [-2.719, -2.002, 12.475], [-7.297, -5.988, 12.704], [-4.062, -4.054, 12.657], [-3.996, 0.028, 12.7], [-3.741, -8.24, 12.836], [-7.122, -1.974, 12.829], [-2.772, -6.072, 13.618], [-6.151, -4.078, 13.894], [-6.075, -0.02, 14.026], [-1.828, -0.015, 14.331], [-5.147, -6.433, 14.315], [-1.843, -3.745, 14.207], [-4.73, -2.056, 14.434], [-8.093, -8.039, 14.378], [-3.937, 0.06, 15.584], [-3.722, -8.32, 15.438], [-7.314, -5.842, 15.362], [-3.994, -4.334, 15.291], [-7.184, -1.988, 15.424], [-2.831, -1.981, 16.302], [-6.126, -0.122, 16.491], [-6.069, -8.068, 16.258], [-2.824, -6.184, 16.158], [-6.085, -3.934, 16.387], [-1.698, -4.005, 16.659], [-5.067, -2.093, 17.58], [-1.619, 0.054, 17.054], [-8.335, -8.119, 17.05], [-5.15, -6.008, 17.147], [-7.519, -5.872, 18.05], [-3.682, -4.145, 18.105], [-7.561, -2.119, 18.148], [-3.889, -0.016, 18.124], [-3.834, -8.005, 18.048], [-2.983, -2.043, 19.426], [-6.282, -0.03, 19.033], [-6.232, -7.99, 18.748], [-2.77, -6.075, 19.458], [-6.091, -4.03, 19.033], [-1.651, -3.916, 20.078], [-5.277, -1.981, 20.016], [-1.723, 0.15, 19.784], [-8.482, -8.164, 19.798], [-5.112, -6.101, 19.755], [-7.225, -5.797, 20.765], [-3.956, -4.18, 20.822], [-7.587, -1.763, 20.927], [-3.931, -0.012, 20.682], [-4.072, -8.083, 20.757]]}}, {"contact_face": "(110)", "contact_strains_percent": [-1.0, -6.7], "area_angstrom2": 68.7, "formula": "As55B48Ga21Ni41Ta21", "electron_barrier_eV": 1.35, "hole_barrier_eV": 0.42, "interface_energy_J_per_m2": 0.93, "rough_electron_barriers_at_the_semiconductors_upper_and_lower_faces_from_the_field_in_its_middle_eV": [1.54, 1.15], "k_mesh": [4, 4, 1], "largest_force_eV_per_angstrom": 0.216, "relaxation_settled": true, "thickest_mixed_layer_angstrom": 0.4, "contact_atoms": 83, "contact_atoms_over_3.6_angstrom_from_the_semiconductors": 57, "structure_from_the_learned_potential": {"lattice_angstrom": [[6.769, 0.0, 0.0], [0.0, 10.154, 0.0], [-1.145, 1.4, 36.96]], "species": ["Ga", "Ga", "Ga", "Ni", "Ta", "Ni", "Ni", "Ni", "Ta", "Ni", "Ta", "Ni", "Ni", "Ga", "Ni", "Ga", "Ni", "Ga", "Ni", "Ta", "Ta", "Ni", "Ni", "Ta", "As", "As", "As", "As", "As", "As", "B", "B", "B", "B", "B", "B", "As", "As", "As", "As", "As", "As", "B", "B", "B", "B", "B", "B", "As", "As", "As", "As", "As", "As", "B", "B", "B", "B", "B", "B", "As", "As", "As", "As", "As", "As", "B", "B", "B", "B", "B", "B", "As", "As", "As", "As", "As", "As", "B", "B", "B", "B", "B", "B", "As", "As", "As", "As", "As", "As", "B", "B", "B", "B", "B", "B", "As", "As", "As", "As", "As", "As", "B", "B", "B", "B", "B", "B", "As", "As", "As", "As", "As", "As", "B", "B", "B", "B", "B", "B", "As", "As", "As", "As", "As", "As", "Ni", "Ni", "As", "Ni", "Ni", "Ta", "Ta", "Ni", "Ta", "Ga", "Ga", "Ga", "Ta", "Ta", "Ta", "Ga", "Ni", "Ni", "Ni", "Ni", "Ni", "Ga", "Ga", "Ni", "Ta", "Ta", "Ta", "Ni", "Ni", "Ni", "Ni", "Ni", "Ni", "Ga", "Ga", "Ga", "Ta", "Ta", "Ta", "Ni", "Ni", "Ni", "Ni", "Ni", "Ni", "Ga", "Ga", "Ga", "Ta", "Ta", "Ta", "Ni", "Ni", "Ni", "Ni", "Ni", "Ni", "Ga", "Ga", "Ga"], "cartesian_positions_angstrom": [[6.553, 8.65, -13.525], [4.401, 1.762, -13.62], [2.074, 5.196, -13.452], [6.781, 1.007, -13.632], [2.328, 10.04, -13.524], [4.22, 4.159, -13.378], [6.464, 6.153, -13.318], [2.145, 2.493, -13.395], [4.114, 7.158, -13.415], [1.772, 7.522, -12.835], [6.673, 3.568, -13.178], [4.914, 9.917, -12.408], [0.605, 9.279, -11.353], [0.751, 1.496, -11.434], [5.092, 2.388, -11.433], [5.139, 5.157, -11.411], [5.485, 7.689, -11.366], [3.068, 8.803, -11.276], [3.086, 1.056, -11.341], [2.813, 3.651, -11.117], [0.786, 6.253, -10.932], [3.273, 6.51, -10.678], [0.198, 3.656, -10.527], [5.171, 0.05, -9.916], [0.148, 8.305, -9.173], [3.28, 1.867, -9.098], [6.758, 1.947, -8.956], [3.429, 8.19, -8.947], [3.303, 5.014, -8.935], [0.005, 5.085, -8.794], [5.171, 8.437, -7.876], [5.01, 1.737, -7.846], [1.731, 8.44, -7.795], [1.674, 1.707, -7.777], [5.029, 5.079, -7.738], [1.689, 5.077, -7.633], [5.084, 0.003, -6.651], [1.695, 10.15, -6.639], [5.103, 6.782, -6.574], [5.034, 3.385, -6.556], [1.702, 6.791, -6.524], [1.694, 3.362, -6.514], [3.38, -0.007, -5.424], [3.376, 3.374, -5.344], [3.403, 6.798, -5.371], [0.009, 0.003, -5.424], [-0.02, 3.371, -5.372], [0.005, 6.776, -5.363], [3.392, 1.678, -4.188], [3.394, 5.087, -4.184], [3.393, 8.475, -4.187], [-0.007, 1.683, -4.193], [-0.007, 5.074, -4.185], [-0.007, 8.472, -4.193], [5.077, 8.461, -2.992], [5.077, 1.692, -2.992], [5.077, 5.077, -2.992], [1.692, 8.461, -2.992], [1.692, 1.692, -2.992], [1.692, 5.077, -2.992], [5.077, 0.0, -1.795], [5.077, 3.384, -1.795], [5.077, 6.769, -1.795], [1.692, 0.0, -1.795], [1.692, 3.384, -1.795], [1.692, 6.769, -1.795], [0.0, 6.769, -0.598], [0.0, 0.0, -0.598], [0.0, 3.384, -0.598], [3.384, 6.769, -0.598], [3.384, 0.0, -0.598], [3.384, 3.384, -0.598], [0.0, 8.461, 0.598], [0.0, 1.692, 0.598], [0.0, 5.077, 0.598], [3.384, 8.461, 0.598], [3.384, 1.692, 0.598], [3.384, 5.077, 0.598], [1.692, 5.077, 1.795], [1.692, 8.461, 1.795], [1.692, 1.692, 1.795], [5.077, 5.077, 1.795], [5.077, 8.461, 1.795], [5.077, 1.692, 1.795], [1.692, 6.769, 2.992], [1.692, 0.0, 2.992], [1.692, 3.384, 2.992], [5.077, 6.769, 2.992], [5.077, 0.0, 2.992], [5.077, 3.384, 2.992], [3.374, 3.385, 4.186], [3.38, 6.767, 4.19], [3.379, -0.003, 4.19], [0.009, 3.386, 4.184], [0.003, 6.77, 4.186], [0.004, -0.006, 4.186], [3.372, 5.075, 5.39], [3.376, 8.456, 5.391], [3.374, 1.695, 5.382], [0.01, 5.081, 5.382], [0.007, 8.457, 5.391], [0.011, 1.688, 5.37], [5.086, 1.709, 6.535], [5.081, 5.062, 6.547], [5.075, 8.463, 6.571], [1.682, 1.678, 6.6], [1.692, 8.446, 6.609], [1.685, 5.088, 6.617], [5.077, 0.043, 7.725], [5.078, 6.737, 7.735], [5.084, 3.38, 7.746], [1.672, 3.376, 7.789], [1.695, 10.127, 7.819], [1.693, 6.785, 7.862], [3.394, 3.368, 8.902], [6.73, 10.146, 8.959], [3.421, 0.03, 8.97], [6.711, 6.761, 8.995], [3.449, 6.749, 9.011], [6.743, 3.38, 9.02], [6.384, 8.472, 10.129], [3.419, 4.99, 10.14], [3.404, 1.745, 10.163], [3.837, 8.516, 10.153], [6.796, 1.655, 10.196], [6.61, 5.08, 10.234], [1.703, 2.103, 11.738], [4.96, 4.678, 11.816], [2.08, 7.136, 12.136], [6.448, 0.851, 12.428], [4.457, 9.38, 12.429], [2.571, 4.553, 12.644], [4.141, 1.986, 12.68], [0.23, 5.739, 12.581], [0.038, 8.487, 12.758], [2.159, 0.004, 12.679], [4.637, 6.815, 12.777], [6.667, 3.314, 12.731], [5.405, 4.91, 14.539], [3.166, 8.391, 14.493], [1.127, 1.728, 14.518], [5.508, 10.088, 14.637], [1.039, 4.302, 14.829], [3.212, 5.897, 14.968], [3.323, 0.773, 14.98], [5.539, 2.396, 14.929], [5.452, 7.532, 15.038], [0.914, 6.709, 14.789], [3.264, 3.295, 15.02], [0.951, 9.264, 15.029], [6.558, 8.443, 17.128], [2.105, 5.02, 17.072], [4.509, 1.543, 17.111], [6.788, 0.873, 16.583], [2.117, 7.563, 16.757], [4.45, 4.166, 16.904], [4.248, 9.153, 16.69], [6.542, 5.811, 16.754], [2.16, 2.414, 17.018], [2.112, 10.072, 17.043], [4.35, 6.676, 17.114], [6.686, 3.324, 16.95], [3.169, 8.371, 19.039], [5.516, 4.921, 19.122], [0.812, 1.484, 19.006], [3.18, 0.838, 19.158], [5.451, 7.449, 19.478], [1.031, 4.003, 19.196], [0.804, 9.059, 19.356], [3.245, 5.868, 19.378], [5.334, 2.334, 19.497], [5.372, 9.971, 19.278], [0.935, 6.598, 19.095], [3.252, 3.328, 19.143], [6.608, 8.387, 21.585], [2.027, 4.915, 21.377], [4.19, 1.413, 21.487], [6.591, 0.835, 21.283], [2.083, 7.44, 21.174], [4.395, 4.138, 21.366], [4.225, 8.978, 21.355], [6.538, 5.873, 21.32], [1.966, 2.383, 21.113], [2.037, 9.988, 21.208], [4.286, 6.572, 21.574], [6.586, 3.326, 21.356]]}, "structure_relaxed_in_r2scan": {"lattice_angstrom": [[6.769, 0.0, 0.0], [0.0, 10.154, 0.0], [-1.204, 1.36, 37.012]], "species": ["Ga", "Ga", "Ga", "Ni", "Ta", "Ni", "Ni", "Ni", "Ta", "Ni", "Ta", "Ni", "Ni", "Ga", "Ni", "Ga", "Ni", "Ga", "Ni", "Ta", "Ta", "Ni", "Ni", "Ta", "As", "As", "As", "As", "As", "As", "B", "B", "B", "B", "B", "B", "As", "As", "As", "As", "As", "As", "B", "B", "B", "B", "B", "B", "As", "As", "As", "As", "As", "As", "B", "B", "B", "B", "B", "B", "As", "As", "As", "As", "As", "As", "B", "B", "B", "B", "B", "B", "As", "As", "As", "As", "As", "As", "B", "B", "B", "B", "B", "B", "As", "As", "As", "As", "As", "As", "B", "B", "B", "B", "B", "B", "As", "As", "As", "As", "As", "As", "B", "B", "B", "B", "B", "B", "As", "As", "As", "As", "As", "As", "B", "B", "B", "B", "B", "B", "As", "As", "As", "As", "As", "As", "Ni", "Ni", "As", "Ni", "Ni", "Ta", "Ta", "Ni", "Ta", "Ga", "Ga", "Ga", "Ta", "Ta", "Ta", "Ga", "Ni", "Ni", "Ni", "Ni", "Ni", "Ga", "Ga", "Ni", "Ta", "Ta", "Ta", "Ni", "Ni", "Ni", "Ni", "Ni", "Ni", "Ga", "Ga", "Ga", "Ta", "Ta", "Ta", "Ni", "Ni", "Ni", "Ni", "Ni", "Ni", "Ga", "Ga", "Ga", "Ta", "Ta", "Ta", "Ni", "Ni", "Ni", "Ni", "Ni", "Ni", "Ga", "Ga", "Ga"], "cartesian_positions_angstrom": [[6.556, 8.698, -13.599], [4.378, 1.788, -13.705], [2.121, 5.238, -13.45], [6.771, 1.039, -13.654], [2.33, 10.057, -13.57], [4.254, 4.199, -13.529], [6.465, 6.196, -13.353], [2.144, 2.559, -13.472], [4.111, 7.273, -13.457], [1.747, 7.554, -12.833], [6.695, 3.632, -13.201], [4.878, 9.94, -12.5], [0.618, 9.381, -11.432], [0.781, 1.575, -11.491], [5.065, 2.431, -11.533], [5.092, 5.21, -11.533], [5.527, 7.734, -11.428], [3.075, 8.828, -11.296], [3.077, 1.067, -11.403], [2.813, 3.687, -11.118], [0.742, 6.24, -10.952], [3.248, 6.526, -10.704], [0.184, 3.682, -10.58], [5.223, 0.141, -10.075], [0.09, 8.324, -9.194], [3.308, 1.842, -9.137], [6.785, 1.963, -8.968], [3.422, 8.22, -8.977], [3.308, 5.051, -8.938], [0.015, 5.075, -8.807], [5.161, 8.404, -7.877], [5.028, 1.747, -7.859], [1.71, 8.449, -7.832], [1.702, 1.695, -7.802], [5.032, 5.081, -7.756], [1.696, 5.074, -7.654], [5.081, -0.002, -6.663], [1.692, 10.146, -6.644], [5.093, 6.768, -6.57], [5.041, 3.391, -6.57], [1.685, 6.792, -6.549], [1.716, 3.357, -6.536], [3.383, -0.01, -5.427], [3.385, 3.372, -5.346], [3.391, 6.792, -5.377], [0.002, -0.0, -5.427], [-0.008, 3.372, -5.387], [0.0, 6.775, -5.361], [3.39, 1.675, -4.189], [3.387, 5.084, -4.184], [3.389, 8.473, -4.191], [-0.005, 1.682, -4.199], [-0.001, 5.072, -4.188], [-0.007, 8.472, -4.192], [5.077, 8.461, -2.992], [5.077, 1.692, -2.992], [5.077, 5.077, -2.992], [1.692, 8.461, -2.992], [1.692, 1.692, -2.992], [1.692, 5.077, -2.992], [5.077, 0.0, -1.795], [5.077, 3.384, -1.795], [5.077, 6.769, -1.795], [1.692, 0.0, -1.795], [1.692, 3.384, -1.795], [1.692, 6.769, -1.795], [0.0, 6.769, -0.598], [0.0, 0.0, -0.598], [0.0, 3.384, -0.598], [3.384, 6.769, -0.598], [3.384, 0.0, -0.598], [3.384, 3.384, -0.598], [0.0, 8.461, 0.598], [0.0, 1.692, 0.598], [0.0, 5.077, 0.598], [3.384, 8.461, 0.598], [3.384, 1.692, 0.598], [3.384, 5.077, 0.598], [1.692, 5.077, 1.795], [1.692, 8.461, 1.795], [1.692, 1.692, 1.795], [5.077, 5.077, 1.795], [5.077, 8.461, 1.795], [5.077, 1.692, 1.795], [1.692, 6.769, 2.992], [1.692, 0.0, 2.992], [1.692, 3.384, 2.992], [5.077, 6.769, 2.992], [5.077, 0.0, 2.992], [5.077, 3.384, 2.992], [3.375, 3.388, 4.188], [3.381, 6.769, 4.192], [3.381, -0.0, 4.193], [0.012, 3.391, 4.186], [0.003, 6.773, 4.188], [0.006, -0.003, 4.186], [3.373, 5.078, 5.392], [3.381, 8.458, 5.395], [3.378, 1.698, 5.383], [0.012, 5.087, 5.385], [0.008, 8.46, 5.394], [0.015, 1.694, 5.368], [5.094, 1.717, 6.534], [5.082, 5.071, 6.55], [5.08, 8.467, 6.578], [1.687, 1.685, 6.595], [1.695, 8.448, 6.612], [1.687, 5.093, 6.62], [5.088, 0.052, 7.725], [5.077, 6.742, 7.746], [5.09, 3.391, 7.747], [1.678, 3.38, 7.789], [1.703, 10.136, 7.808], [1.7, 6.786, 7.872], [3.398, 3.383, 8.913], [6.743, 10.16, 8.968], [3.43, 0.046, 8.966], [6.711, 6.759, 9.016], [3.462, 6.762, 9.042], [6.749, 3.387, 9.026], [6.38, 8.484, 10.144], [3.419, 4.996, 10.164], [3.434, 1.749, 10.15], [3.842, 8.544, 10.152], [6.841, 1.672, 10.193], [6.591, 5.07, 10.24], [1.759, 2.104, 11.747], [4.965, 4.639, 11.866], [2.111, 7.161, 12.151], [6.495, 0.82, 12.43], [4.442, 9.301, 12.449], [2.562, 4.53, 12.655], [4.204, 1.995, 12.661], [0.252, 5.714, 12.596], [0.031, 8.438, 12.797], [2.196, -0.021, 12.672], [4.611, 6.79, 12.828], [6.715, 3.29, 12.749], [5.421, 4.881, 14.575], [3.17, 8.389, 14.59], [1.145, 1.653, 14.545], [5.511, 10.055, 14.62], [1.042, 4.248, 14.886], [3.232, 5.877, 15.017], [3.372, 0.78, 14.965], [5.564, 2.344, 14.893], [5.453, 7.498, 15.089], [0.919, 6.651, 14.851], [3.278, 3.277, 14.974], [0.892, 9.149, 15.07], [6.601, 8.413, 17.185], [2.102, 5.026, 17.085], [4.494, 1.54, 17.092], [6.767, 0.816, 16.598], [2.157, 7.571, 16.788], [4.408, 4.139, 16.936], [4.306, 9.156, 16.748], [6.516, 5.737, 16.84], [2.165, 2.459, 16.998], [2.148, 10.083, 16.983], [4.364, 6.686, 17.169], [6.658, 3.277, 16.935], [3.092, 8.387, 19.074], [5.465, 4.932, 19.167], [0.796, 1.397, 18.982], [3.173, 0.874, 19.153], [5.39, 7.453, 19.515], [0.922, 3.921, 19.135], [0.718, 9.02, 19.478], [3.214, 5.882, 19.371], [5.348, 2.379, 19.432], [5.32, 9.962, 19.263], [0.893, 6.581, 19.152], [3.204, 3.328, 19.173], [6.575, 8.367, 21.637], [1.968, 4.892, 21.33], [4.164, 1.434, 21.444], [6.543, 0.81, 21.276], [2.054, 7.419, 21.248], [4.345, 4.135, 21.404], [4.204, 8.999, 21.367], [6.499, 5.846, 21.404], [1.909, 2.353, 21.107], [2.015, 10.0, 21.225], [4.261, 6.587, 21.576], [6.525, 3.289, 21.368]]}}], "notes_on_the_results": {"notes": ["in cells 1 and 2 the two interfaces together are rich in the semiconductor's anions, as the search could choose among a face's endings and add atoms; a real contact with fewer to draw on could have another barrier", "at hole barriers under 0.23 eV the Fermi level is inside r²SCAN's own valence band, whose holes may hold the barrier up", "the search could add or remove atoms at the chemical potentials given, as if from a reservoir, and the interface energy includes what that gained; had the two crystals been their only source, with pure elements left over, the same cells would give 1.18 J/m², or less if those elements reacted in turn"]}, "run_times": ["structure search with the learned potential PET-MAD, 2 runs (186 to 190 atoms): 878 to 903 s each on 16 vCPUs (AMD EPYC).", "r²SCAN relaxation in our DFT code, 2 runs (186 to 190 atoms): 435 to 623 s each on 16 vCPUs (AMD EPYC).", "r²SCAN single point in our DFT code (190 atoms): 979 s on 60 vCPUs (Intel Xeon).", "r²SCAN single point in our DFT code (186 atoms): 281 s on 60 vCPUs (AMD EPYC)."]}